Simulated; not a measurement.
{"formula": "C15H17N3O2", "space_group": "P2_1", "property": "electric field gradients and quadrupole couplings", "method": {"name": "r²SCAN+rVV10", "program": "dft", "known_error": "In our tests on 74 crystals, 83 quadrupole couplings of various elements lay typically 10% from the measured ones, and within 25% four times in five, though small ones can be far off."}, "notes": ["The gradients are for atoms at rest. Vzz is the tensor's principal value of largest size. A coupling is the size of eQVzz/h, for the isotope's tabulated quadrupole moment Q (Stone, IAEA, INDC(NDS)-0833, 2021). A site's number counts its element's sites in the structure's order.", "Our tests had no ²H, and no ¹⁴N in a molecule. Where water or a CH₃, NH₃ or NH₄ group turns, a measured coupling is an average, and can be far smaller.", "The remaining notes are on the crystal's structure and ground state.", "In a crystal of molecules, the gap in r²SCAN+rVV10 was typically 35 to 45% narrower than by G₀W₀ in our tests."], "caution": "Some of these results are doubtful; see the notes after them.", "structure": {"cell": {"a": 6.821, "b": 10.119, "c": 9.127, "beta": 94.59}, "sites": [["C", "2a", 0.009, 0, 0.2012], ["C", "2a", 0.0156, 0.921, 0.3261], ["C", "2a", 0.0531, 0.4688, 0.5445], ["C", "2a", 0.0694, 0.6273, 0.7969], ["C", "2a", 0.0845, 0.7118, 0.9341], ["C", "2a", 0.1265, 0.5966, 0.5403], ["C", "2a", 0.1354, 0.6748, 0.6662], ["C", "2a", 0.1318, 0.1452, 0.8794], ["C", "2a", 0.2531, 0.308, 0.0667], ["C", "2a", 0.3854, 0.3649, 0.9582], ["C", "2a", 0.3811, 0.2382, 0.1885], ["C", "2a", 0.3807, 0.0845, 0.7073], ["C", "2a", 0.396, 0.1514, 0.5594], ["C", "2a", 0.4942, 0.3443, 0.7145], ["C", "2a", 0.4927, 0.2826, 0.5851], ["H", "2a", 0.0493, 0.4077, 0.4467], ["H", "2a", 0.0652, 0.9633, 0.101], ["H", "2a", 0.0745, 0.8217, 0.3221], ["H", "2a", 0.1332, 0.8114, 0.9071], ["H", "2a", 0.1756, 0.6348, 0.4385], ["H", "2a", 0.193, 0.6685, 0.0148], ["H", "2a", 0.1926, 0.7747, 0.6632], ["H", "2a", 0.18, 0.3932, 0.112], ["H", "2a", 0.2486, 0.1619, 0.5036], ["H", "2a", 0.2918, 0.207, 0.2757], ["H", "2a", 0.2832, -0.0006, 0.6997], ["H", "2a", 0.4539, 0.1521, 0.1456], ["H", "2a", 0.4331, 0.83, 0.5014], ["H", "2a", 0.4337, 0.9374, 0.2596], ["H", "2a", 0.4919, 0.3077, 0.2341], ["H", "2a", 0.474, 0.5543, 0.2445], ["H", "2a", 0.4808, 0.0894, 0.4893], ["O", "2a", 0.0241, 0.0522, 0.8373], ["O", "2a", 0.4768, 0.4679, 0.9821], ["N", "2a", 0.0987, 0.2248, 0.9948], ["N", "2a", 0.2953, 0.1755, 0.8076], ["N", "2a", 0.3982, 0.2942, 0.832]], "relaxed_in": "r²SCAN+rVV10", "starting_structure": "a measured one from the Crystallography Open Database"}, "values": {"sites": {"C1": {"Vzz_1e21_V_per_m2": 2.84, "asymmetry": 0.08}, "C2": {"Vzz_1e21_V_per_m2": 3.05, "asymmetry": 0.12}, "C3": {"Vzz_1e21_V_per_m2": 2.95, "asymmetry": 0.13}, "C4": {"Vzz_1e21_V_per_m2": 2.74, "asymmetry": 0.4}, "C5": {"Vzz_1e21_V_per_m2": 3.11, "asymmetry": 0.5}, "C6": {"Vzz_1e21_V_per_m2": 2.99, "asymmetry": 0.12}, "C7": {"Vzz_1e21_V_per_m2": 2.6, "asymmetry": 0.29}, "C8": {"Vzz_1e21_V_per_m2": 1.86, "asymmetry": 0.84}, "C9": {"Vzz_1e21_V_per_m2": 2.91, "asymmetry": 0.51}, "C10": {"Vzz_1e21_V_per_m2": 3.0, "asymmetry": 0.95}, "C11": {"Vzz_1e21_V_per_m2": 1.15, "asymmetry": 0.37}, "C12": {"Vzz_1e21_V_per_m2": 3.49, "asymmetry": 0.28}, "C13": {"Vzz_1e21_V_per_m2": -0.63, "asymmetry": 0.89}, "C14": {"Vzz_1e21_V_per_m2": -3.16, "asymmetry": 0.32}, "C15": {"Vzz_1e21_V_per_m2": 1.67, "asymmetry": 0.52}, "H1": {"Vzz_1e21_V_per_m2": 2.89, "asymmetry": 0.05, "isotope": "2H", "quadrupole_coupling_size_MHz": 0.2, "highest_NQR_line_MHz": 0.153}, "H2": {"Vzz_1e21_V_per_m2": 2.84, "asymmetry": 0.06, "isotope": "2H", "quadrupole_coupling_size_MHz": 0.196, "highest_NQR_line_MHz": 0.15}, "H3": {"Vzz_1e21_V_per_m2": 2.89, "asymmetry": 0.06, "isotope": "2H", "quadrupole_coupling_size_MHz": 0.2, "highest_NQR_line_MHz": 0.153}, "H4": {"Vzz_1e21_V_per_m2": 2.6, "asymmetry": 0.08, "isotope": "2H", "quadrupole_coupling_size_MHz": 0.18, "highest_NQR_line_MHz": 0.138}, "H5": {"Vzz_1e21_V_per_m2": 2.87, "asymmetry": 0.05, "isotope": "2H", "quadrupole_coupling_size_MHz": 0.198, "highest_NQR_line_MHz": 0.151}, "H6": {"Vzz_1e21_V_per_m2": 2.66, "asymmetry": 0.06, "isotope": "2H", "quadrupole_coupling_size_MHz": 0.184, "highest_NQR_line_MHz": 0.14}, "H7": {"Vzz_1e21_V_per_m2": 2.91, "asymmetry": 0.06, "isotope": "2H", "quadrupole_coupling_size_MHz": 0.201, "highest_NQR_line_MHz": 0.154}, "H8": {"Vzz_1e21_V_per_m2": 2.47, "asymmetry": 0.06, "isotope": "2H", "quadrupole_coupling_size_MHz": 0.171, "highest_NQR_line_MHz": 0.131}, "H9": {"Vzz_1e21_V_per_m2": 2.69, "asymmetry": 0.02, "isotope": "2H", "quadrupole_coupling_size_MHz": 0.186, "highest_NQR_line_MHz": 0.14}, "H10": {"Vzz_1e21_V_per_m2": 2.85, "asymmetry": 0.03, "isotope": "2H", "quadrupole_coupling_size_MHz": 0.197, "highest_NQR_line_MHz": 0.149}, "H11": {"Vzz_1e21_V_per_m2": 2.77, "asymmetry": 0.05, "isotope": "2H", "quadrupole_coupling_size_MHz": 0.192, "highest_NQR_line_MHz": 0.146}, "H12": {"Vzz_1e21_V_per_m2": 2.66, "asymmetry": 0.04, "isotope": "2H", "quadrupole_coupling_size_MHz": 0.184, "highest_NQR_line_MHz": 0.14}, "H13": {"Vzz_1e21_V_per_m2": 2.97, "asymmetry": 0.08, "isotope": "2H", "quadrupole_coupling_size_MHz": 0.205, "highest_NQR_line_MHz": 0.158}, "H14": {"Vzz_1e21_V_per_m2": 2.87, "asymmetry": 0.09, "isotope": "2H", "quadrupole_coupling_size_MHz": 0.198, "highest_NQR_line_MHz": 0.153}, "H15": {"Vzz_1e21_V_per_m2": 2.85, "asymmetry": 0.03, "isotope": "2H", "quadrupole_coupling_size_MHz": 0.197, "highest_NQR_line_MHz": 0.149}, "H16": {"Vzz_1e21_V_per_m2": 2.64, "asymmetry": 0.06, "isotope": "2H", "quadrupole_coupling_size_MHz": 0.182, "highest_NQR_line_MHz": 0.139}, "H17": {"Vzz_1e21_V_per_m2": 2.71, "asymmetry": 0.02, "isotope": "2H", "quadrupole_coupling_size_MHz": 0.187, "highest_NQR_line_MHz": 0.141}, "O1": {"Vzz_1e21_V_per_m2": -12.7, "asymmetry": 0.75, "isotope": "17O", "quadrupole_coupling_size_MHz": 7.89, "highest_NQR_line_MHz": 2.17}, "O2": {"Vzz_1e21_V_per_m2": -14.4, "asymmetry": 0.27, "isotope": "17O", "quadrupole_coupling_size_MHz": 8.92, "highest_NQR_line_MHz": 2.64}, "N1": {"Vzz_1e21_V_per_m2": -10.7, "asymmetry": 0.01, "Vzz_axis": "at 85° to its shortest bond (to C)", "isotope": "14N", "quadrupole_coupling_size_MHz": 5.26, "highest_NQR_line_MHz": 3.96}, "N2": {"Vzz_1e21_V_per_m2": -14.0, "asymmetry": 0.52, "Vzz_axis": "at 88° to its shortest bond (to C)", "isotope": "14N", "quadrupole_coupling_size_MHz": 6.92, "highest_NQR_line_MHz": 6.09}, "N3": {"Vzz_1e21_V_per_m2": -10.0, "asymmetry": 0.67, "Vzz_axis": "at 87° to its shortest bond (to C)", "isotope": "14N", "quadrupole_coupling_size_MHz": 4.95, "highest_NQR_line_MHz": 4.54}}}, "ground_state": {"method": "r²SCAN+rVV10", "program": "dft", "energy_above_hull_meV_per_atom": 201, "magnetic_order": "none"}, "notes_on_the_results": {"notes": ["By Löwdin's projections, N1's p orbital along the axis of Vzz holds 1.64 electrons, and the two across it 1.17 each on average; N2's p orbital along the axis of Vzz holds 1.68 electrons, and the two across it 1.10 each on average; N3's p orbital along the axis of Vzz holds 1.57 electrons, and the two across it 1.13 each on average. These counts move charge from anions to cations, so they compare only between sites with like neighbours, and to about 0.03 electron. In our tests such counts followed large changes of a gradient, but not always those of about 10%.", "Where the asymmetry is near 1, Vzz's sign and axis say little.", "The remaining notes are on the crystal's structure and ground state.", "Its volume ends 6% smaller than in the measured structure from which it began. The calculation leaves out thermal and zero-point expansion."]}, "run_times": {"this_property": ["r²SCAN+rVV10 single point with electric field gradients (74 atoms, 72 k-points): 20 s on 16 vCPUs (AMD EPYC).", "r²SCAN+rVV10 single point (74 atoms, 72 k-points): 50 s on 16 vCPUs (AMD EPYC).", "Together these used 19 vCPU-minutes."]}}